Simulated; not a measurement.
{"formula": "LiAgInF5", "space_group": "C2/c", "property": "relaxed structure and formation energy", "method": {"name": "r²SCAN", "program": "dft", "known_error": "On oxides and halides in our tests, it missed measured formation enthalpies by 0.07 eV per atom and volumes by 1% on average. Its competing phases and elements may have used any of our builds. Put on one zero, their energies agreed within 0.13 meV per atom in nine of ten, but about one magnetic run in fifty ended in another state."}, "notes": ["A learned potential took the relaxation's first steps, and DFT finished it. No distortion of lower symmetry was looked for, except any that an order of spins or orbitals brings, so the crystal may be unstable against one.", "The hull is built from a list of measured and predicted phases of these elements, in the same method. Most of those were relaxed by a learned potential and then loosely by DFT, which in a few left the potential's cell as it was.", "In our tests the cohesive energies of 22 transition metals missed by 0.4 eV per atom on average, and a compound carries its elements' errors in proportion.", "A label such as F1 counts that element's sites, in the structure's order.", "The formation energy is relative to bcc Li, fcc Ag, tetragonal In and F₂ molecules.", "Our list of phases has no other structure of this formula, so none was compared.", "r²SCAN puts Cu's and Ag's filled d levels too high, so such a compound's gap is typically 1 to 2 eV too narrow, and can close."], "values": {"formation_energy_eV_per_atom": -2.483, "energy_above_hull_meV_per_atom": 25, "cohesive_energy_eV_per_atom": 3.89, "band_gap_eV": 2.57, "gap_is_direct": true, "least_direct_gap_eV": 2.57, "density_g_per_cm3": 4.74, "volume_Å3_per_atom": 14.2, "magnetic_order": "none", "dimensions_of_bonding": 3, "is_polar": false, "nearest_neighbours_Å": {"Li–F": 1.86, "In–F": 2.06, "Ag–F": 2.41}, "neighbours": {"Li": "4 F at 1.86 Å [LiF₄ tetrahedron, angles 104 to 117°]", "Ag": "5 F (2 at 2.41, 1 at 2.47 and 2 at 2.49 Å)", "In": "6 F (2 at 2.06, 2 at 2.07 and 2 at 2.10 Å) [InF₆ octahedron]", "F1": "2 In at 2.10 Å (133° apart) and 1 Ag at 2.47 Å", "F2": "1 Li at 1.86 Å, 1 In at 2.07 Å and 1 Ag at 2.41 Å", "F3": "1 Li at 1.86 Å, 1 In at 2.06 Å and 1 Ag at 2.49 Å"}, "shortest_distances_of_other_pairs_Å": {"Li–Ag": 3.17, "Ag–In": 3.48, "Li–In": 3.53, "In–In": 3.86}, "lowest_mixture_of_other_formulas": [{"formula": "Ag2InF5", "space_group": "Pnma", "share_of_atoms": 0.5, "formation_energy_eV_per_atom": -2.009, "structure_is_from": "Alexandria"}, {"formula": "LiInF4", "space_group": "I4_1/a", "share_of_atoms": 0.375, "formation_energy_eV_per_atom": -2.953, "structure_is_from": "our own calculations"}, {"formula": "LiF", "space_group": "Fm-3m", "share_of_atoms": 0.125, "formation_energy_eV_per_atom": -3.171, "structure_is_from": "the Materials Project"}], "energy_above_that_mixture_meV_per_atom": 25}, "structure": {"cell": {"a": 6.747, "b": 9.429, "c": 7.725, "beta": 112.38}, "sites": [["Li", "4e", 0, 0.3135, 0.25], ["Ag", "4e", 0, 0.6492, 0.25], ["In", "4a", 0, 0, 0], ["F", "4e", 0, 0.9115, 0.25], ["F", "8f", 0.1195, 0.1919, 0.1274], ["F", "8f", 0.187, 0.435, 0.4258]], "relaxed_in": "r²SCAN", "before_relaxation": {"source": "a calculated one from the Alexandria database", "space_group": "C2/c", "cell": {"a": 6.9, "b": 9.663, "c": 7.911, "beta": 113.02}, "sites": [["Li", "4e", 0, 0.3116, 0.25], ["Ag", "4e", 0, 0.6509, 0.25], ["In", "4a", 0, 0, 0], ["F", "4e", 0, 0.9136, 0.25], ["F", "8f", 0.1202, 0.1896, 0.1286], ["F", "8f", 0.189, 0.4352, 0.4226]]}}, "notes_on_the_results": {"notes": ["Through its 4 F, Li shares an edge with 1 Ag, and corners with 2 Ag and 4 In. Through its 5 F, Ag shares edges with 1 Li and 2 In, and corners with 2 Li and 2 In. Through its 6 F, In shares edges with 2 Ag, and corners with 4 Li, 2 Ag and 2 In (In–F–In 133°).", "The relaxed crystal is itself among the listed phases, one from Alexandria.", "No moments survive from a start with parallel spins.", "The band gap is direct, at Γ."]}, "run_times": {"relaxation_and_ground_state": ["The learned potential PET-MAD, first guess at the structure, which DFT may not use (16 atoms): 14 s on 4 vCPUs (AMD EPYC).", "r²SCAN single point (16 atoms, 45 k-points, spin-polarised): 13 s on 4 vCPUs (AMD EPYC).", "r²SCAN single point (16 atoms, 160 k-points): 4 s on 16 vCPUs (AMD EPYC).", "r²SCAN relaxation (16 atoms, 45 k-points, 5 steps): 4 s on 16 vCPUs (AMD EPYC).", "r²SCAN single point with band energies (16 atoms, 45 k-points, bands at 108 k-points): 23 s on 16 vCPUs (Intel Xeon).", "r²SCAN single point with band energies (16 atoms, 45 k-points, bands at 5 k-points): 10 s on 4 vCPUs (AMD EPYC).", "Together these used 11 vCPU-minutes."]}}